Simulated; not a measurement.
{"material": "amorphous SiO₂/largely crystalline HfO₂ with an oxide layer of 50% Dy and 50% Pr", "family": "dipole layers between amorphous silica and largely crystalline hafnia", "design": {"dopant": "Pr", "codopant": "Dy", "share": 50}, "added_cations_1e14_per_cm2": {"Dy": 3.63, "Pr": 3.63}, "method": "Learned potentials made this structure. NEP89 quenched the two films, and PET-MAD relaxed them, and then, with every mass set to 25 u, melted the middle of the stack at 5000 K, held it at 3200 K for 4.5 ps, cooled it to 1400 K in 9 ps and then to 100 K, and relaxed it. r²SCAN in our DFT code at 500 eV (PAW, Γ point, dipole correction) then relaxed it for up to 12 steps, towards 0.12 eV/Å. Atoms tagged 0 stayed where the potentials put them, and those tagged 2 moved as one body. The undoped stacks' and crystalline oxides' values were calculated beforehand in our DFT code, with the same PAW files. A threshold shift is the vacuum step of a blank, which is the same stack with a layer of HfO₂, less this stack's. The learned potential is poor for open 4f shells, so it melted Y in place of Dy, and only the DFT relaxation tells the two apart. There Dy is trivalent, with its 4f electrons held in the core, so their levels are left out of the gap. The learned potential is poor for open 4f shells, so it melted La in place of Pr, and only the DFT relaxation tells the two apart. There Pr is trivalent, with its 4f electrons held in the core, so their levels are left out of the gap.", "check_against_measurements": "This method missed its check: for six elements, differences between mean shifts were 0.32 V off, where 0.25 was allowed and predicting no change gives 0.44. That supports a large change's direction, and not its size. The other quantities are unchecked. Measured with Dy alone, in other stacks: about −0.25 V from a 1 nm cap, of which an unknown share reached the interface (Van Elshocht et al., Journal of Vacuum Science and Technology B 27, 209, 2009). No measured shift was compared for Pr.", "limits": "There is no silicon channel, gate metal or fixed charge, and the layer was put at the interface by hand. The potentials have no explicit long-range electrostatics. PET-MAD's energies favour large dipoles more than r²SCAN's do, so it probably exaggerates differences between layers. The slab's free faces can set its gap. The melt's height is fixed by an assumed volume for each oxide, which the added thickness mostly repeats.", "note": "This is one small glass. Its step scatters from glass to glass by 0.6 to 1.2 V, depending on the layer, so only the mean of many is a prediction. A state's shares are as our DFT code divides it among the atoms, and another division would give other shares.", "caution": "Some of these results are doubtful; see the notes after them.", "zero_of_the_shifts": "The blank only adds HfO₂ to HfO₂, which should shift nothing, yet its vacuum step lies 0.26 ± 0.05 V from that of the stack with no layer, for an unknown cause. So the zero of these shifts is unsure by about that much, and those from the blank were mostly more negative than the measured ones.", "threshold_shift_of_all_cells_V": {"mean": -0.549, "standard_error": 0.068, "cells": 128, "mean_from_the_stack_with_no_layer": -0.284}, "r2SCAN": {"vacuum_step_hafnia_less_silica_eV": 0.376, "slab_gap_eV": 3.543, "highest_filled_state_shares": {"O": 0.95, "Si": 0.0, "Hf": 0.05, "Pr": 0.0, "Dy": 0.0}, "lowest_empty_state_shares": {"O": 0.57, "Si": 0.1, "Hf": 0.0, "Pr": 0.3, "Dy": 0.03}, "threshold_shift_V": -1.326, "largest_force_left_eV_per_angstrom": 0.08, "dopants": {"Dy": {"effective_coordination_number": 5.21, "oxygen_bond_angstrom": 2.263, "share_of_its_oxygens_on_Si": 0.61, "share_of_its_oxygens_on_Hf": 0.39}, "Pr": {"effective_coordination_number": 5.18, "oxygen_bond_angstrom": 2.415, "share_of_its_oxygens_on_Si": 0.45, "share_of_its_oxygens_on_Hf": 0.6}}, "Si_O_Si_bridges": 41, "oxygens_on_one_Si": 14, "O_O_bonds": 0}, "structure_from_the_learned_potentials": {"cell_angstrom": [10.5, 10.5, 29.0], "elements": "O O O O Si O O Si O O O Si O O Si O O Si O O O O O O O O O O Si O Si O Si O O Si O Si O O O O Si O Si O O Si O O Si Si Si O O Si O O O O O Si Si O Si Si O Si Si Si O O O O O O O O O O Hf Hf Hf Hf Hf O Hf O O Hf Hf O O O O O O O O Hf O O O Hf Hf O Hf O O Hf Hf O Hf O O Hf O O O O O O Hf O O Hf Hf Hf O O Hf Hf Hf O Hf O O O O O O O O O O Pr O O Pr Dy O Dy O Dy Dy O O O O O Pr O O Pr", "tags": "01000010101100001000110010110110011101110110101010101000111111100011011021212121222121112212122222112212122111122221211112211211211122221111122111111111111111111111", "positions_angstrom": [[1.927, 1.31, 7.514], [8.06, 9.304, 12.663], [3.949, 4.829, 5.743], [0.362, 1.265, 5.394], [1.901, 1.433, 5.882], [4.692, 8.739, 5.259], [8.403, 5.447, 11.925], [2.369, 4.428, 5.873], [1.454, 1.5, 11.932], [0.579, 6.617, 7.317], [0.97, 6.643, 11.571], [7.321, 6.212, 10.954], [9.398, 4.539, 7.094], [5.057, 4.369, 7.944], [8.849, 8.543, 5.939], [2.846, 0.21, 5.367], [4.414, 0.496, 11.651], [0.757, 1.27, 8.631], [10.086, 7.746, 5.218], [2.122, 8.178, 5.738], [7.888, 3.578, 13.858], [10.229, 8.064, 9.743], [7.41, 8.107, 5.306], [7.438, 3.297, 8.32], [5.637, 2.58, 10.065], [5.612, 6.641, 6.553], [3.736, 8.036, 12.139], [2.265, 8.327, 10.002], [5.364, 5.053, 6.513], [3.833, 6.962, 15.443], [1.885, 2.59, 10.771], [6.166, 9.104, 7.377], [8.04, 3.655, 6.842], [1.826, 4.066, 11.416], [0.498, 5.218, 9.445], [8.753, 8.174, 9.135], [9.86, 1.13, 7.826], [0.577, 0.281, 11.316], [3.212, 2.116, 10.014], [0.711, 2.57, 9.615], [2.357, 2.89, 5.32], [9.533, 0.762, 11.491], [0.441, 8.27, 15.842], [6.804, 4.389, 6.032], [1.62, 5.468, 10.62], [1.598, 4.3, 7.329], [4.805, 8.098, 9.614], [5.981, 8.136, 6.07], [8.149, 9.491, 9.92], [1.528, 5.65, 5.118], [4.609, 1.264, 10.288], [9.491, 1.085, 6.239], [6.079, 3.818, 9.098], [8.904, 10.156, 5.787], [3.611, 9.394, 7.565], [0.962, 7.053, 5.8], [4.236, 4.957, 17.86], [0.743, 9.292, 11.923], [7.95, 6.849, 9.569], [0.907, 0.092, 9.729], [6.54, 4.847, 10.283], [8.218, 10.262, 11.377], [3.58, 7.571, 10.591], [8.875, 8.168, 7.513], [4.966, 9.235, 8.456], [0.256, 5.11, 7.832], [3.153, 5.99, 10.308], [4.458, 3.612, 16.807], [3.306, 9.262, 5.966], [0.894, 8.1, 10.809], [5.096, 0.205, 9.147], [8.444, 2.309, 6.019], [2.58, 6.563, 23.819], [2.684, 2.513, 19.688], [2.576, 1.314, 23.822], [4.345, 10.13, 18.204], [6.078, 9.004, 23.878], [9.588, 2.912, 19.837], [4.325, 1.354, 21.868], [2.552, 10.487, 20.168], [9.579, 5.192, 22.348], [4.328, 2.607, 23.452], [0.83, 7.856, 23.45], [9.592, 4.203, 18.064], [7.827, 7.856, 23.45], [8.112, 8.331, 19.324], [0.999, 6.48, 19.732], [9.646, 0.325, 20.18], [7.828, 1.356, 21.867], [0.829, 2.606, 23.451], [0.854, 1.756, 19.615], [2.579, 9.004, 23.882], [6.236, 9.156, 16.685], [0.83, 4.077, 22.062], [0.824, 1.355, 21.866], [2.579, 3.755, 23.88], [9.577, 6.56, 23.82], [7.826, 6.606, 21.865], [4.539, 2.08, 17.423], [2.403, 9.3, 18.539], [6.077, 6.563, 23.82], [9.579, 3.752, 23.873], [6.358, 7.216, 11.686], [2.581, 10.442, 22.353], [9.582, 9.558, 18.616], [6.078, 1.314, 23.822], [6.078, 5.192, 22.349], [1.798, 8.213, 16.772], [8.033, 2.814, 17.815], [7.686, 6.395, 19.676], [4.356, 1.469, 19.628], [7.828, 9.329, 22.062], [6.078, 10.443, 22.352], [9.579, 9.0, 23.873], [6.079, 3.754, 23.877], [7.842, 1.79, 19.637], [4.326, 6.604, 21.863], [5.771, 7.325, 18.811], [2.975, 7.464, 19.121], [6.014, 2.53, 19.783], [6.101, 5.285, 20.28], [4.328, 4.077, 22.062], [4.328, 7.854, 23.45], [7.839, 0.187, 18.269], [0.582, 2.752, 17.793], [7.829, 2.607, 23.45], [6.335, 9.287, 18.714], [7.798, 2.751, 15.778], [4.328, 9.327, 22.063], [2.539, 5.268, 20.279], [4.94, 0.229, 16.154], [4.316, 5.989, 19.627], [9.58, 10.442, 22.35], [0.832, 9.328, 22.063], [2.579, 5.192, 22.35], [7.828, 4.079, 22.061], [0.577, 8.391, 19.326], [0.725, 5.579, 17.987], [5.99, 0.005, 20.24], [9.597, 5.625, 20.104], [0.684, 9.446, 14.768], [9.579, 1.31, 23.823], [0.827, 6.603, 21.865], [3.081, 3.761, 15.934], [3.021, 0.122, 15.675], [8.075, 9.73, 15.047], [9.367, 4.211, 15.978], [7.72, 7.076, 14.943], [7.759, 3.04, 11.777], [5.656, 9.266, 12.282], [8.004, 5.628, 17.929], [2.256, 5.784, 16.371], [5.886, 3.982, 16.087], [9.037, 5.64, 14.233], [3.026, 8.712, 14.391], [7.01, 0.798, 11.526], [6.529, 1.18, 15.403], [5.066, 9.55, 14.347], [0.437, 6.769, 15.146], [9.614, 8.699, 16.71], [1.012, 1.47, 15.942], [0.857, 0.198, 18.048], [9.223, 1.286, 15.463], [6.042, 6.516, 16.32]]}, "structure_after_r2SCAN": {"cell_angstrom": [10.5, 10.5, 29.0], "elements": "O O O O Si O O Si O O O Si O O Si O O Si O O O O O O O O O O Si O Si O Si O O Si O Si O O O O Si O Si O O Si O O Si Si Si O O Si O O O O O Si Si O Si Si O Si Si Si O O O O O O O O O O Hf Hf Hf Hf Hf O Hf O O Hf Hf O O O O O O O O Hf O O O Hf Hf O Hf O O Hf Hf O Hf O O Hf O O O O O O Hf O O Hf Hf Hf O O Hf Hf Hf O Hf O O O O O O O O O O Pr O O Pr Dy O Dy O Dy Dy O O O O O Pr O O Pr", "tags": "01000010101100001000110010110110011101110110101010101000111111100011011021212121222121112212122222112212122111122221211112211211211122221111122111111111111111111111", "positions_angstrom": [[1.927, 1.31, 7.514], [8.187, 9.132, 12.45], [3.949, 4.829, 5.743], [0.362, 1.265, 5.394], [1.901, 1.433, 5.882], [4.692, 8.739, 5.259], [8.576, 5.105, 11.719], [2.369, 4.428, 5.873], [1.379, 1.486, 11.925], [0.579, 6.617, 7.317], [1.004, 6.616, 11.533], [7.483, 6.008, 10.905], [9.398, 4.539, 7.094], [5.057, 4.369, 7.944], [8.849, 8.543, 5.939], [2.846, 0.21, 5.367], [4.392, 0.38, 11.647], [0.757, 1.27, 8.631], [10.086, 7.746, 5.218], [2.122, 8.178, 5.738], [8.341, 2.9, 13.52], [10.27, 8.063, 9.723], [7.41, 8.107, 5.306], [7.438, 3.297, 8.32], [5.63, 2.506, 10.019], [5.612, 6.641, 6.553], [3.897, 7.697, 12.002], [2.306, 8.322, 10.026], [5.364, 5.053, 6.513], [4.369, 5.974, 15.064], [1.869, 2.574, 10.791], [6.166, 9.104, 7.377], [8.04, 3.655, 6.842], [1.787, 4.057, 11.425], [0.432, 5.178, 9.437], [8.79, 8.051, 9.114], [9.86, 1.13, 7.826], [0.558, 0.259, 11.25], [3.216, 2.108, 10.078], [0.714, 2.567, 9.609], [2.357, 2.89, 5.32], [9.491, 0.712, 11.234], [0.919, 7.285, 15.415], [6.804, 4.389, 6.032], [1.582, 5.429, 10.57], [1.598, 4.3, 7.329], [4.834, 8.019, 9.536], [5.981, 8.136, 6.07], [8.077, 9.353, 9.784], [1.528, 5.65, 5.118], [4.595, 1.207, 10.326], [9.491, 1.085, 6.239], [6.053, 3.772, 9.089], [8.904, 10.156, 5.787], [3.611, 9.394, 7.565], [0.962, 7.053, 5.8], [4.694, 4.047, 17.37], [0.7, 9.296, 11.88], [8.102, 6.65, 9.502], [0.991, 0.083, 9.687], [6.521, 4.765, 10.267], [8.228, 10.133, 11.219], [3.591, 7.431, 10.458], [8.875, 8.168, 7.513], [4.966, 9.235, 8.456], [0.256, 5.11, 7.832], [3.08, 5.9, 10.084], [4.946, 2.711, 16.349], [3.306, 9.262, 5.966], [0.92, 8.087, 10.813], [5.074, 0.179, 9.152], [8.444, 2.309, 6.019], [3.128, 5.581, 23.339], [3.227, 1.584, 19.274], [3.124, 0.332, 23.342], [5.002, 9.257, 17.927], [6.626, 8.021, 23.397], [10.12, 1.932, 19.406], [4.873, 0.371, 21.387], [3.054, 9.56, 19.653], [10.127, 4.21, 21.867], [4.876, 1.624, 22.971], [1.377, 6.873, 22.969], [10.141, 3.262, 17.681], [8.375, 6.874, 22.969], [8.678, 7.36, 18.883], [1.562, 5.583, 19.258], [10.152, -0.649, 19.736], [8.375, 0.374, 21.386], [1.376, 1.623, 22.97], [1.414, 0.792, 19.202], [3.127, 8.022, 23.401], [6.667, 8.248, 16.239], [1.378, 3.095, 21.581], [1.372, 0.372, 21.385], [3.127, 2.772, 23.399], [10.125, 5.578, 23.339], [8.373, 5.623, 21.384], [5.036, 1.209, 17.015], [2.974, 8.455, 17.93], [6.624, 5.58, 23.339], [10.126, 2.769, 23.392], [6.594, 7.059, 11.648], [3.129, 9.46, 21.872], [10.145, 8.592, 18.189], [6.626, 0.331, 23.342], [6.626, 4.21, 21.868], [2.259, 7.137, 16.346], [8.592, 1.857, 17.368], [8.225, 5.432, 19.21], [4.9, 0.543, 19.234], [8.376, 8.346, 21.581], [6.626, 9.46, 21.871], [10.127, 8.018, 23.392], [6.627, 2.772, 23.396], [8.38, 0.79, 19.182], [4.874, 5.621, 21.382], [6.344, 6.376, 18.312], [3.552, 6.594, 18.61], [6.576, 1.576, 19.323], [6.617, 4.354, 19.796], [4.876, 3.094, 21.582], [4.876, 6.872, 22.969], [8.401, -0.798, 17.734], [1.169, 1.866, 17.398], [8.377, 1.624, 22.97], [6.922, 8.339, 18.276], [8.379, 1.854, 15.358], [4.876, 8.344, 21.582], [3.086, 4.356, 19.795], [5.444, -0.595, 15.916], [4.836, 5.107, 19.162], [10.128, 9.46, 21.869], [1.38, 8.346, 21.583], [3.127, 4.209, 21.869], [8.376, 3.096, 21.58], [1.165, 7.479, 18.838], [1.256, 4.65, 17.546], [6.668, -0.927, 19.797], [10.147, 4.658, 19.614], [1.264, 8.461, 14.37], [10.126, 0.328, 23.342], [1.375, 5.621, 21.385], [3.564, 2.746, 15.456], [3.415, -1.026, 15.924], [8.519, 8.865, 14.773], [9.962, 3.286, 15.571], [8.23, 6.276, 14.617], [7.877, 2.787, 11.434], [5.745, 9.092, 12.06], [8.516, 4.649, 17.466], [2.744, 4.78, 15.934], [6.365, 3.096, 15.63], [9.535, 4.829, 13.948], [3.473, 7.784, 14.278], [6.974, 0.601, 11.35], [7.071, 0.289, 15.104], [5.24, 9.036, 14.079], [0.934, 5.804, 14.693], [10.117, 7.751, 16.268], [1.547, 0.594, 15.592], [1.312, -0.703, 17.611], [9.788, 0.413, 14.985], [6.532, 5.563, 15.95]]}, "notes_on_the_results": {"known_limit": "Where our DFT code holds a lanthanide's 4f shell in the core, it uses pslibrary's PAW files with an added f projector. That projector was set by agreement with VASP, so a repeat in VASP isn't wholly independent. "}, "run_times": ["melt and quench of 2 cells with the learned potential PET-MAD, 64 runs (164 atoms): 3,172 to 6,674 s each on 4 vCPUs (AMD EPYC, Intel Xeon).", "r²SCAN relaxation in our DFT code, 128 runs (164 atoms): 151 to 1,107 s each on 16 vCPUs (AMD EPYC, Intel Xeon).", "HSE06 single point in our DFT code, 4 runs (164 atoms): 592 to 872 s each on 16 vCPUs (AMD EPYC, Intel Xeon)."]}